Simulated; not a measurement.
{"property": "XPS core-level shifts at a defect", "host": "In₀.₅Ga₀.₅As, with In and Ga in alternate (001) planes (the real alloy is mostly random)", "formula": "InGaAs2", "space_group": "P-4m2", "defect": "Ta on a site of Ga", "symbol": "Ta_Ga(+2)", "charge": 2, "series": ["Core-level shifts of the host's atoms around a guest on a site of Ga in In₀.₅Ga₀.₅As, with In and Ga in alternate (001) planes (the real alloy is mostly random)"], "method": "Every value is calculated by DFT, and not measured, in the plane-wave PAW program VASP 6.6.1. The cell has 216 sites, on a lattice from r²SCAN in our DFT code, with one mean-value k-point, a cutoff of 410 eV, a finer grid for the density than usual and the PAW files As_GW, Ga_GW, In and Ta_pv. The Ga that gets a hole has Ga_d_GW instead, whose d shell is in the valence, both with the hole and without, but not in the relaxation or the table of atoms. The In that gets a hole has In_d instead, whose d shell is in the valence, both with the hole and without, but not in the relaxation or the table of atoms. The start is the lowest state of this charge in an earlier search of many sites, shapes and spins, in r²SCAN and HSE06. Its relaxation is in the meta-GGA r²SCAN, as a closed shell. That state's bonds, charges and core levels are used to choose at most three atoms, within 5.5 Å of the defect. On that structure, r²SCAN, the screened hybrid HSE06 and the GGA PBEsol give each one's binding energy as the difference of two total energies (ΔSCF), without and with a whole core hole. Its electron leaves the cell, the valence electrons relax, and the atoms and the other core electrons are held. The hole has no spin, and there is no spin–orbit coupling. Such an energy holds a constant of the PAW file, so only its shift is given, from a reference in the same supercell. Our own code aligns each cell with the perfect one by its far atoms' core levels, and takes out the potential of a charged defect's images, as Kumagai and Oba's point charges (Phys. Rev. B 89, 195205) in the crystal's calculated static permittivity. Bader charges are from critic2, with the smooth valence density summed in the whole density's basins, so they can differ from all-electron ones. The warm-ups start from neutral atoms' density, which in a charged cell draws a harmless warning from VASP's mixer (BRMIX).", "definitions": "A positive shift is to a higher binding energy. It's that between two peaks of one sample, with one Fermi level, in the limit of few defects. A defect that moves the Fermi level also moves all the peaks together, which isn't counted. A charged defect's own potential is counted, with no screening by free carriers or by a nearby defect of the other sign. The initial-state part is from the Kohn–Sham core level in the ground state, and the screening part is the rest, which is negative where the electrons screen the hole better than at the reference. The final state is the one that an SCF with a closed shell reached, and there are no satellites, widths or intensities. Few atoms lie beside a dilute defect, so a shift doesn't show that its peak could be seen. A small v is a vacancy.", "lab_check": "This method missed its lab check, whose mark was a mean miss of 25%. On 36 shifts of a host's atom with one or two known bonds changed, r²SCAN's mean miss was 0.63 eV, or 56% of the measured shifts' mean size (59% in HSE06 and 52% in PBEsol). Of the 34 that were measured at 0.3 eV or more, it gave 33 the right sign and 1 almost no shift, but it gave the smaller shift of Si–H in silicon the wrong sign. All are lines of O, C, Si, Ge or As, so no metal's line was checked, and none was measured at a lone defect in a bulk crystal. They are of the same bond at a surface, at an interface or in a film, where its strain, screening and charge differ. Our shift was too large in 13 of the 14 where our defect was charged (mostly O–H), and too small in 15 of the 22 where it was neutral. On 6 shifts between two forms of a guest, mostly in heavily doped or implanted samples, r²SCAN's mean miss was 2.55 eV (89%), with every sign right. Most of that miss is from two shifts in SiO₂ between forms of opposite charge, which it made about 2.5 times too large.", "known_error": "In our tests in r²SCAN, a cell about twice as large moved 35 shifts at 16 charged defects by a mean 0.02 eV (1.5% of their mean size) and at most 0.08, and 12 shifts at 6 neutral ones by a mean 0.04 eV (6%) and at most 0.15, at a deep defect in silicon. A cutoff of 600 eV with harder PAW files for the light elements moved 20 shifts by a mean 0.01 eV (0.7%). Like atoms' core levels in the perfect cells differ by up to 0.04 eV, and mostly by under 0.01, so a shift of under 0.1 eV means little. Searching 47 defects again, with three times the random moves, found a state that was over 0.1 eV lower at 5 of their 154 stable charges (3%), all in oxides.", "notes": ["Ta's own line isn't given, as this defect is the reference for Ta's other forms in this crystal.", "With one k-point, atoms that should be alike beside a deep defect in silicon can differ in their places and shifts, and the most shifted of them is the one given. This host's narrow gap probably gives it the same error.", "This PAW file for As freezes the shallow 3d shell that holds the hole, which can put its shifts off, above all beside O or F. "], "lines": [{"line": "As 3d", "atom": "As2", "which": "the As whose bonds the defect changes most, or one of several such, which is on or near a site of its own, 2.5 Å from the nearest part of the defect", "neighbours_in_r²SCAN": "1 Ta at 2.47 Å, 1 Ga at 2.56 Å and 2 In at 2.70 Å", "Bader_charge_in_r²SCAN_e": -0.84, "against": "the line of As in the perfect crystal", "note": "With the hole the lowest empty level lies only 0.15 eV in PBEsol above the highest filled one, at this k-point. So some charge may have fallen towards that hole, or another final state may lie close by, and this shift is less sure.", "shift_eV": {"r²SCAN": 0.49, "HSE06": 0.53, "PBEsol": 0.42}, "agreement_between_methods": "The three methods agree on the sign. They span 0.11 eV, or 23% of their mean size.", "parts_in_r²SCAN_eV": {"initial_state": 0.49, "screening": 0.0}, "alignment_and_images_included_in_r²SCAN_eV": 0.3, "reference_sites_in_r²SCAN": [{"neighbours": "2 Ga at 2.48 Å and 2 In at 2.63 Å", "Bader_charge_e": -0.69}]}, {"line": "In 3d", "atom": "In14", "which": "of the In at and around the defect, the one with the largest initial-state shift, which is on or near a site of its own, 4.2 Å from the nearest part of the defect", "neighbours_in_r²SCAN": "4 As at 2.61 to 2.70 Å", "Bader_charge_in_r²SCAN_e": 0.71, "against": "the line of In in the perfect crystal", "shift_eV": {"r²SCAN": 0.47, "HSE06": 0.5, "PBEsol": 0.43}, "agreement_between_methods": "The three methods agree on the sign. They span 0.07 eV, or 15% of their mean size.", "parts_in_r²SCAN_eV": {"initial_state": 0.5, "screening": -0.03}, "alignment_and_images_included_in_r²SCAN_eV": 0.29, "reference_sites_in_r²SCAN": [{"neighbours": "4 As at 2.63 Å", "Bader_charge_e": 0.71}]}, {"line": "Ga 2p", "atom": "Ga17", "which": "of the Ga at and around the defect, the one with the largest initial-state shift, which is on or near a site of its own, 4.2 Å from the nearest part of the defect", "neighbours_in_r²SCAN": "4 As at 2.46 to 2.56 Å", "Bader_charge_in_r²SCAN_e": 0.68, "against": "the line of Ga in the perfect crystal", "note": "With the hole the lowest empty level lies only 0.19 eV in PBEsol above the highest filled one, at this k-point. So some charge may have fallen towards that hole, or another final state may lie close by, and this shift is less sure.", "shift_eV": {"r²SCAN": 0.46, "HSE06": 0.49, "PBEsol": 0.41}, "agreement_between_methods": "The three methods agree on the sign. They span 0.08 eV, or 18% of their mean size.", "parts_in_r²SCAN_eV": {"initial_state": 0.48, "screening": -0.02}, "alignment_and_images_included_in_r²SCAN_eV": 0.29, "reference_sites_in_r²SCAN": [{"neighbours": "4 As at 2.48 Å", "Bader_charge_e": 0.68}]}], "structure_in_r²SCAN": {"shape": "One Ta lies on a 4-fold site of Ga, with 4 As at 2.47 to 2.48 Å.", "largest_force_eV_per_Å": 0.02, "triplet_above_the_closed_shell_at_this_structure_and_k_point_eV": 0.49, "nearest_and_most_shifted_atoms": {"columns": "atom, x, y and z (Å from the defect's middle), Bader charge (e), and initial-state shift (eV; As 3d, Ga 2p and In 3d) from its own site in the perfect crystal, or for one of the defect's own atoms from its reference. The initial-state shifts of Ga and In are rough here, with the d shell frozen, which has moved them by up to 0.6 eV, or more than their size", "rows": ["Ta1 0.000 0.000 0.000 +1.46 –", "As2 0.001 2.084 1.335 -0.84 +0.49", "As3 0.001 -2.084 1.349 -0.84 +0.49", "As4 2.097 0.014 -1.329 -0.84 +0.49", "As5 -2.097 0.014 -1.330 -0.84 +0.49", "In6 -2.071 -2.114 -2.988 +0.71 +0.54", "In7 2.073 -2.114 -2.987 +0.71 +0.54", "In8 -2.071 2.138 -2.990 +0.71 +0.54", "In9 2.073 2.138 -2.989 +0.71 +0.54", "In10 -2.125 -2.059 3.008 +0.71 +0.54", "In11 2.128 -2.059 3.008 +0.71 +0.54", "In12 -2.124 2.083 3.008 +0.71 +0.55", "Ga13 0.001 -4.231 -0.039 +0.68 +0.51", "In14 2.126 2.083 3.008 +0.71 +0.55", "Ga15 -4.238 0.007 0.060 +0.68 +0.50", "Ga16 4.240 0.007 0.061 +0.68 +0.51", "Ga17 0.001 4.245 -0.041 +0.68 +0.51"]}, "primitive_cell_Å": ["4.1530 0.0000 0.0000", "0.0000 4.1530 0.0000", "0.0000 0.0000 5.9224"], "supercell_matrix": [[3, -3, 0], [3, 3, 0], [0, 0, 3]], "nearest_image_Å": 17.6}, "run_times": ["r²SCAN relaxation in VASP, with core levels and a triplet's single point (216 atoms): 2,715 s on 16 vCPUs (AMD EPYC).", "r²SCAN relaxation of the perfect cell in VASP, with core levels (216 atoms): 1,506 s on 16 vCPUs (AMD EPYC).", "r²SCAN single point in VASP, and its Bader charges in critic2, 2 runs (216 atoms): 931 to 1,222 s each on 16 vCPUs (AMD EPYC, Intel Xeon).", "r²SCAN single points without a core hole and with each, in VASP, from a semilocal warm-up, 6 runs (216 atoms): 770 to 2,804 s each on 16 vCPUs (AMD EPYC).", "HSE06 single point without a core hole, in VASP, from a semilocal warm-up, 6 runs (216 atoms): 2,165 to 3,449 s each on 16 vCPUs (AMD EPYC).", "HSE06 single point with a core hole, in VASP, from a semilocal warm-up, 6 runs (216 atoms): 2,270 to 3,523 s each on 16 vCPUs (AMD EPYC).", "PBEsol single points without a core hole and with each, in VASP, from a semilocal warm-up, 6 runs (216 atoms): 593 to 1,661 s each on 16 vCPUs (AMD EPYC, Intel Xeon).", "PBEsol single point without a core hole, in VASP, from a semilocal warm-up (216 atoms): 262 s on 16 vCPUs (AMD EPYC)."]}